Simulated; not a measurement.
{"material": "amorphous Ti₀.₈Tm₀.₂O₁.₉ on 4H-SiC", "family": "amorphous insulators on GaN and silicon carbide", "design": {"channel": "4H-SiC", "host": "Ti", "guest": "Tm", "share": 0.2, "nitrogen": 0}, "what": "one cell of amorphous Ti₀.₈Tm₀.₂O₁.₉", "formula": "Ti32Tm8O76", "method": "Quenched from the melt with the learned potential PET-MAD, which also gave the vibrations, and relaxed with its cell in r²SCAN (our DFT code). The gap with vibrations is from one snapshot, so its difference from the gap at rest is noisy. A gap is at Γ. It passes over one filled level for every 20 anions, and up to as many empty ones that are spread over fewer than ten atoms. The number of empty levels that are passed over is 0 in r²SCAN, 0 in HSE06, and in dielectric-dependent PBE0 0 at rest and 1 in the snapshot. So those four gaps may not all end on the same level. With no empty level passed over in each, and the same filled ones, the gaps would be 3.45, 4.65, 5.19 and 4.99 eV. Our DFT code is version 0.2.0, and VASP is version 6.6.1, in our patched build r10. PET-MAD gives forces in two ways, as the gradient of its energy and by a quicker direct prediction, which needn't agree with it. This cell was quenched with the gradient, and the glasses in the method's own check against measurements with the direct forces. The optical permittivity is from r²SCAN in VASP.", "check_against_measurements": {"summary": "Barriers for holes were compared with 18 photoemission values from three groups, mostly of simple oxides on GaN. A change of insulator within one group's values was 0.63 eV off, against 1.03 eV for predicting no change, but among the metal oxides alone it was hardly better than predicting no change. Barriers for electrons failed the same check (1.6 eV off, no better than no change), and oxynitrides, the interface's own dipole and the other properties are unchecked.", "properties": {"barrier for holes": {"bar": "missed, with an error in a change of 0.63 eV, where 0.5 was allowed and predicting no change gives 1.03", "least_change_taken_as_resolved": "0.65 eV"}}, "failed": {"barrier for electrons": "an error in a change of 1.63 eV, against a bar of 0.50 and 1.60 for predicting no change"}}, "known_limit": "Against 12 measured cases on GaN and SiC, ten of this method's conduction edges were within about 0.8 eV, as often high as low. MgO's was about 3 eV too low, and that of an oxide of Al and Ti 1.5 eV too high. So a change in the barrier for electrons between insulators was no better than predicting none. Where our DFT code holds a lanthanide's 4f shell in the core, it uses pslibrary's PAW files with an added f projector. That projector was set by agreement with VASP, so a repeat in VASP isn't wholly independent.", "caveats": ["The learned potential treated Tm as Lu. DFT has Tm with its 4f shell in the core, so the edges leave out any 4f levels.", "By our own rule, a cell is partly crystallised if its cations' strongest Bragg peak is over half a perfect crystal's. Glassy ones have 0.15 to 0.4 of it, and some lie between.", "The hybrid's gaps of these glasses can miss those of real films by about 2 eV either way. Silica's is 9.9 eV against a measured 8.9 (Afanas'ev and Stesmans, 2000), and MgO's barriers on GaN are 2.3 eV for holes and 0.1 for electrons, against a measured 1.2 and 2.8 (Supardan and colleagues, 2019)."], "quench_ps": 14.4, "partly_crystallised": false, "density_g_cm3": 4.408, "optical_permittivity_zz": 4.421, "gap_ev": {"r2scan": 3.449, "hse06": 4.653, "dielectric_dependent_pbe0": 5.19, "dielectric_dependent_pbe0_with_vibrations": 5.003}, "cations": {"Ti": {"anions_around": 5.188, "median_bond_angstrom": 1.912}, "Tm": {"anions_around": 7.25, "median_bond_angstrom": 2.263}}, "largest_force_left_ev_angstrom": 0.054, "structure_from_learned_potential": {"lattice_angstrom": [[11.585, 0.0, 0.0], [0.0, 11.585, 0.0], [0.0, 0.0, 11.585]], "sites_fractional": [["O", 0.5388, 0.7577, 0.7289], ["Ti", 0.6538, 0.6696, 0.2954], ["O", 0.7987, 0.4793, 0.0128], ["O", 0.1376, 0.687, 0.3501], ["Ti", 0.4252, 0.0052, 0.208], ["O", 0.9304, 0.789, 0.2212], ["Tm", 0.1466, 0.9461, 0.053], ["O", 0.3636, 0.2167, 0.8218], ["Ti", 0.3581, 0.1452, 0.9715], ["O", 0.453, 0.3274, 0.6677], ["O", 0.8543, 0.9985, 0.476], ["Ti", 0.5397, 0.6022, 0.7493], ["O", 0.585, 0.5405, 0.6147], ["Tm", 0.196, 0.3457, 0.1984], ["O", 0.2348, 0.5618, 0.5619], ["O", 0.1501, 0.7573, 0.0687], ["Ti", 0.0014, 0.7108, 0.0893], ["Ti", 0.4925, 0.4697, 0.2764], ["O", 0.7773, 0.5924, 0.3527], ["Tm", 0.0877, 0.3631, 0.5315], ["O", 0.6266, 0.1691, 0.5371], ["O", 0.3681, 0.6711, 0.0129], ["O", 0.1651, 0.2028, 0.3132], ["O", 0.4291, 0.8814, 0.5573], ["O", 0.2516, 0.0364, 0.9283], ["Tm", 0.8238, 0.8236, 0.5951], ["O", 0.7697, 0.2158, 0.361], ["O", 0.0348, 0.5916, 0.9747], ["Ti", 0.7084, 0.5306, 0.5005], ["O", 0.6947, 0.7634, 0.1699], ["O", 0.9526, 0.2272, 0.5312], ["Ti", 0.5584, 0.8988, 0.4733], ["O", 0.9153, 0.8134, 0.0063], ["O", 0.192, 0.6965, 0.7918], ["O", 0.5325, 0.0091, 0.3662], ["O", 0.2458, 0.0731, 0.676], ["O", 0.628, 0.7742, 0.4087], ["Ti", 0.6582, 0.0813, 0.6722], ["Tm", 0.9038, 0.9728, 0.8675], ["O", 0.1262, 0.2262, 0.9193], ["O", 0.445, 0.1675, 0.2678], ["Ti", 0.9318, 0.5611, 0.6546], ["Ti", 0.8061, 0.8658, 0.1261], ["O", 0.012, 0.0575, 0.0001], ["Ti", 0.9588, 0.2082, 0.9967], ["Ti", 0.2259, 0.5654, 0.7272], ["Tm", 0.654, 0.1105, 0.9601], ["O", 0.9695, 0.9179, 0.6559], ["O", 0.007, 0.1002, 0.7468], ["O", 0.3843, 0.3853, 0.1994], ["O", 0.0576, 0.972, 0.2348], ["Ti", 0.1078, 0.3643, 0.8367], ["O", 0.2119, 0.5223, 0.1179], ["O", 0.5658, 0.8063, 0.9727], ["Ti", 0.5103, 0.3039, 0.8158], ["Ti", 0.0959, 0.8182, 0.72], ["O", 0.2711, 0.0101, 0.1826], ["O", 0.1591, 0.2647, 0.7124], ["O", 0.9709, 0.5138, 0.5081], ["O", 0.5819, 0.544, 0.3991], ["Ti", 0.7757, 0.1374, 0.2245], ["Ti", 0.7875, 0.2336, 0.5119], ["O", 0.5347, 0.6084, 0.1919], ["Ti", 0.4901, 0.7355, 0.0875], ["Ti", 0.6343, 0.8314, 0.831], ["O", 0.7559, 0.3848, 0.5297], ["O", 0.4895, 0.335, 0.4172], ["O", 0.784, 0.8473, 0.7817], ["O", 0.062, 0.018, 0.4496], ["O", 0.2851, 0.9833, 0.4042], ["O", 0.9288, 0.7951, 0.4386], ["O", 0.6602, 0.9369, 0.5874], ["O", 0.8331, 0.4878, 0.7562], ["Ti", 0.2987, 0.9658, 0.5565], ["Ti", 0.1472, 0.1075, 0.8053], ["O", 0.2728, 0.334, 0.5424], ["O", 0.6466, 0.1575, 0.1438], ["O", 0.673, 0.6446, 0.8512], ["O", 0.967, 0.3665, 0.9016], ["O", 0.5924, 0.3704, 0.2017], ["Ti", 0.7337, 0.5037, 0.8736], ["O", 0.0342, 0.347, 0.1037], ["Ti", 0.9453, 0.924, 0.3518], ["Ti", 0.1683, 0.053, 0.3187], ["O", 0.5821, 0.4478, 0.8407], ["Ti", 0.9559, 0.471, 0.0482], ["O", 0.6231, 0.2064, 0.783], ["Ti", 0.3182, 0.2306, 0.6503], ["O", 0.9818, 0.7032, 0.687], ["O", 0.1969, 0.857, 0.6098], ["O", 0.8855, 0.1962, 0.1398], ["O", 0.2184, 0.4786, 0.8756], ["Ti", 0.2162, 0.5706, 0.401], ["O", 0.5131, 0.2534, 0.9794], ["O", 0.6096, 0.9929, 0.8109], ["Ti", 0.4906, 0.2669, 0.1462], ["O", 0.8325, 0.1586, 0.916], ["O", 0.7558, 0.9622, 0.0137], ["O", 0.3966, 0.1316, 0.5383], ["O", 0.1349, 0.4418, 0.3602], ["Tm", 0.9612, 0.6326, 0.3527], ["O", 0.451, 0.8488, 0.1884], ["O", 0.3067, 0.2331, 0.0803], ["Ti", 0.2185, 0.6081, 0.0013], ["O", 0.9555, 0.5728, 0.1739], ["O", 0.0894, 0.9095, 0.8463], ["Ti", 0.4975, 0.1811, 0.4283], ["O", 0.366, 0.5389, 0.3686], ["O", 0.804, 0.1155, 0.6549], ["O", 0.465, 0.0523, 0.0601], ["Tm", 0.419, 0.4642, 0.5403], ["O", 0.0757, 0.4717, 0.7025], ["O", 0.7914, 0.6369, 0.5824], ["Ti", 0.9648, 0.0589, 0.5735], ["O", 0.8162, 0.9785, 0.2493], ["O", 0.388, 0.5552, 0.726]]}, "structure_after_r2scan": {"lattice_angstrom": [[11.888, -0.029, 0.147], [-0.029, 11.546, 0.164], [0.147, 0.164, 11.255]], "sites_fractional": [["O", 0.5364, 0.7568, 0.7361], ["Ti", 0.6558, 0.668, 0.296], ["O", 0.7961, 0.4714, 0.0196], ["O", 0.1387, 0.6891, 0.3438], ["Ti", 0.4125, 0.9999, 0.2207], ["O", 0.944, 0.7954, 0.2124], ["Tm", 0.137, 0.9453, 0.0534], ["O", 0.3697, 0.2127, 0.8227], ["Ti", 0.3568, 0.1366, 0.9767], ["O", 0.4568, 0.3286, 0.6625], ["O", 0.8623, 0.0043, 0.47], ["Ti", 0.5347, 0.5999, 0.7578], ["O", 0.5844, 0.5488, 0.6169], ["Tm", 0.203, 0.3505, 0.1985], ["O", 0.2386, 0.5678, 0.5578], ["O", 0.143, 0.7557, 0.057], ["Ti", 0.9973, 0.7057, 0.078], ["Ti", 0.497, 0.4686, 0.2728], ["O", 0.7798, 0.5985, 0.359], ["Tm", 0.0932, 0.3653, 0.5356], ["O", 0.6303, 0.1685, 0.534], ["O", 0.3614, 0.6743, 0.0053], ["O", 0.1675, 0.2058, 0.32], ["O", 0.4256, 0.887, 0.5686], ["O", 0.2465, 0.0382, 0.9278], ["Tm", 0.8223, 0.8239, 0.5935], ["O", 0.7755, 0.2235, 0.3576], ["O", 0.0344, 0.582, 0.9717], ["Ti", 0.7105, 0.5308, 0.5061], ["O", 0.7125, 0.7652, 0.1775], ["O", 0.9526, 0.2298, 0.53], ["Ti", 0.5543, 0.8937, 0.4774], ["O", 0.9119, 0.8063, 0.9925], ["O", 0.1897, 0.6964, 0.7903], ["O", 0.5338, 0.0066, 0.3685], ["O", 0.2452, 0.077, 0.6731], ["O", 0.6158, 0.7646, 0.4133], ["Ti", 0.6587, 0.0751, 0.6705], ["Tm", 0.8995, 0.9658, 0.858], ["O", 0.1155, 0.2178, 0.9229], ["O", 0.4415, 0.166, 0.2699], ["Ti", 0.932, 0.561, 0.6597], ["Ti", 0.8158, 0.8675, 0.1223], ["O", 0.9965, 0.0466, 0.0007], ["Ti", 0.946, 0.1994, 0.9819], ["Ti", 0.2266, 0.5656, 0.7262], ["Tm", 0.6486, 0.1016, 0.9609], ["O", 0.9631, 0.9161, 0.6607], ["O", 0.0082, 0.1029, 0.7412], ["O", 0.3883, 0.3886, 0.1953], ["O", 0.0609, 0.9827, 0.2342], ["Ti", 0.1076, 0.3638, 0.8451], ["O", 0.2136, 0.5333, 0.1292], ["O", 0.5607, 0.809, 0.9882], ["Ti", 0.5132, 0.2998, 0.8123], ["Ti", 0.0939, 0.8195, 0.718], ["O", 0.2659, 0.0153, 0.175], ["O", 0.165, 0.2669, 0.7179], ["O", 0.9737, 0.5116, 0.5109], ["O", 0.5888, 0.5327, 0.3969], ["Ti", 0.7772, 0.1414, 0.2216], ["Ti", 0.7909, 0.2342, 0.5131], ["O", 0.5405, 0.6134, 0.1869], ["Ti", 0.472, 0.735, 0.0931], ["Ti", 0.6319, 0.8241, 0.8387], ["O", 0.7572, 0.3842, 0.5381], ["O", 0.488, 0.3372, 0.4123], ["O", 0.7764, 0.842, 0.7808], ["O", 0.0698, 0.0186, 0.4556], ["O", 0.2977, 0.9874, 0.3931], ["O", 0.9325, 0.7978, 0.4376], ["O", 0.6624, 0.9341, 0.5802], ["O", 0.8325, 0.4893, 0.7673], ["Ti", 0.3001, 0.97, 0.5549], ["Ti", 0.1445, 0.105, 0.8041], ["O", 0.2786, 0.342, 0.5436], ["O", 0.6483, 0.1492, 0.149], ["O", 0.6639, 0.6429, 0.8634], ["O", 0.9633, 0.3591, 0.9017], ["O", 0.5917, 0.3697, 0.1914], ["Ti", 0.7282, 0.5017, 0.8835], ["O", 0.0481, 0.3571, 0.1067], ["Ti", 0.9499, 0.9296, 0.3487], ["Ti", 0.1721, 0.0562, 0.3191], ["O", 0.5812, 0.4441, 0.8421], ["Ti", 0.9533, 0.464, 0.0539], ["O", 0.623, 0.2015, 0.7801], ["Ti", 0.3217, 0.2343, 0.6512], ["O", 0.9835, 0.7014, 0.691], ["O", 0.1935, 0.8621, 0.6027], ["O", 0.8751, 0.2178, 0.1264], ["O", 0.2184, 0.4766, 0.8809], ["Ti", 0.2235, 0.5759, 0.3914], ["O", 0.5148, 0.2474, 0.9793], ["O", 0.6054, 0.9866, 0.8109], ["Ti", 0.4868, 0.2683, 0.1445], ["O", 0.8261, 0.1482, 0.9043], ["O", 0.7535, 0.9539, 0.0055], ["O", 0.3987, 0.1344, 0.538], ["O", 0.1448, 0.4444, 0.3628], ["Tm", 0.9649, 0.6352, 0.3539], ["O", 0.4349, 0.8435, 0.2027], ["O", 0.308, 0.2367, 0.0771], ["Ti", 0.216, 0.6109, 1.0], ["O", 0.9485, 0.573, 0.1752], ["O", 0.0918, 0.9138, 0.843], ["Ti", 0.5018, 0.1832, 0.4273], ["O", 0.3742, 0.5481, 0.3615], ["O", 0.803, 0.1097, 0.6543], ["O", 0.4622, 0.0467, 0.0659], ["Tm", 0.423, 0.4737, 0.5381], ["O", 0.0792, 0.472, 0.7069], ["O", 0.7965, 0.6355, 0.5862], ["Ti", 0.9673, 0.063, 0.5737], ["O", 0.8275, 0.9845, 0.2417], ["O", 0.3867, 0.5551, 0.7277]]}, "run_times": ["r²SCAN and HSE06 on the channel's crystal in our DFT code (8 atoms): 8 s on 16 vCPUs (Intel Xeon).", "melt and quench of the insulator on the channel with PET-MAD, 10 runs (267 atoms): 1,187 to 3,326 s each on 16 vCPUs (AMD EPYC, Intel Xeon).", "r²SCAN relaxation of the stack in our DFT code, 10 runs (363 atoms): 190 to 526 s each on 16 vCPUs (AMD EPYC, Intel Xeon).", "melt, quench and vibrations of the glass with PET-MAD, on its energy's gradient, 6 runs (116 atoms): 3,119 to 3,314 s each on 4 vCPUs (AMD EPYC).", "r²SCAN relaxation of the glass in our DFT code, 6 runs (116 atoms): 246 to 430 s each on 16 vCPUs (AMD EPYC).", "levels of the glass in our DFT code, once with HSE06 and twice with dielectric-dependent PBE0, 6 runs (116 atoms): 364 to 676 s each on 16 vCPUs (AMD EPYC, Intel Xeon)."]}